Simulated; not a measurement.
{"formula": "ScCr2Te4", "space_group": "C2/m", "property": "magnetic moments under pressure", "method": {"name": "r²SCAN+rVV10, from cells of slightly less and more volume with the shape and atoms relaxed, at 0 K", "program": "dft", "known_error": "In our tests of r²SCAN on three strongly magnetic metals, the net moment's fall with pressure was within 12% of the measured one in two of them, but three times too small in YFe₂, and in 29 crystals whose d ln m/d ln V was 1 or more, another meta-GGA found no magnetic order in half, and typically differed by a factor of two in the rest."}, "notes": ["The values leave out spin–orbit coupling.", "The remaining notes are on the crystal's structure and ground state.", "r²SCAN+rVV10 can give a metal moments that are too large, or that the real one lacks, and can choose the wrong order.", "r²SCAN puts the magnetic metals Cr, Fe and Co too low in energy beside many of their compounds, so this crystal's energy above the hull may be too high."], "values": {"log_moment_slope_with_log_volume": 0.38, "hydrostatic_bulk_modulus_GPa": 52.9}, "structure": {"cell": {"a": 14.729, "b": 4.002, "c": 7.076, "beta": 118.27}, "sites": [["Sc", "2a", 0, 0, 0], ["Cr", "4i", 0.2568, 0, 0.275], ["Te", "4i", 0.1276, 0, 0.4601], ["Te", "4i", 0.3644, 0, 0.0311]], "relaxed_in": "r²SCAN+rVV10", "starting_structure": "a calculated one from the Alexandria database"}, "ground_state": {"method": "r²SCAN+rVV10", "program": "dft", "energy_above_hull_meV_per_atom": 31, "magnetic_order": "ferromagnetic"}, "notes_on_the_results": {"notes": ["With 2% less and more volume (steps of 0.02 in ln V), and the shape and atoms relaxed, in the same magnetic order, the pressure changes by +1.11 and −1.01 GPa, which is a bulk modulus of 52.9 GPa. Each 1% of volume changes a by 0.38%, b by 0.32% and c by 0.33%, and the angles too.", "The integral of the spin density's size, which is 1.23 μB per atom, changes by −0.74% when squeezed and by +0.76% when stretched, so d ln m/d ln V is 0.38. The net moment doesn't change."]}, "run_times": {"this_property": ["r²SCAN+rVV10 relaxation in a fixed cell, 7 runs (7 atoms, 480 k-points, spin-polarised): from 24 s (4 steps) to 65 s (3 steps) on 16 vCPUs, summing to 4.6 min."]}}